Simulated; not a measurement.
{"formula": "RbBBr3", "space_group": "Pnnm", "property": "spin–orbit splittings at the band edges", "method": {"name": "r²SCAN with spin–orbit coupling", "program": "dft", "known_error": "In our tests on 11 semiconductors with no atom heavier than tellurium, r²SCAN's split-off energies were typically 5% under the measured ones (in Carrier and Wei, arXiv:cond-mat/0403409), while its gaps are usually too narrow, and its spin splittings have had only one test against measurement (Sakano et al., arXiv:1205.3005)."}, "notes": ["The bands, and so the gap, were made self-consistent with spin–orbit coupling, with no atom moved.", "The crystal has an inversion, which with time reversal keeps every level twofold, so no band's spins are split.", "Coordinates of k are in the reciprocal axes of the conventional cell.", "The remaining notes are on the crystal's structure and ground state.", "The gap of a halide in r²SCAN+rVV10 is typically 25 to 35% too narrow, by our tests."], "structure": {"cell": {"a": 7.623, "b": 10.371, "c": 7.153}, "sites": [["Rb", "4g", 0.0153, 0.248, 0], ["B", "4g", 0.4081, 0.5461, 0], ["Br", "4g", 0.4683, 0.7398, 0], ["Br", "8h", 0.2449, 0.0101, 0.268]], "relaxed_in": "r²SCAN+rVV10", "starting_structure": "a calculated one from the Alexandria database"}, "values": {"r²SCAN_gap_without_the_coupling_eV": 4.52, "r²SCAN_gap_with_the_coupling_eV": 4.49, "valence_top_at": "zone-boundary point k = (0.5, 0.5, 0.5)", "conduction_bottom_at": "zone-boundary point k = (0.5, 0.5, 0)", "valence_spin_splitting_meV": 0, "valence_spin_splitting_coefficient_α_eV_Å": 0, "conduction_spin_splitting_meV": 0, "conduction_spin_splitting_coefficient_α_eV_Å": 0}, "ground_state": {"method": "r²SCAN+rVV10", "program": "dft", "energy_above_hull_meV_per_atom": 6, "magnetic_order": "none"}, "notes_on_the_results": {"notes": ["Without the coupling, neither edge is a threefold level that lies clear of the other bands, so no split-off energy is given.", "The remaining notes are on the crystal's structure and ground state.", "The crystal's relaxation began in space group P2_1/c with 20 atoms in the primitive cell, and ended within 0.03 Å of the higher symmetry of space group Pnnm."]}, "run_times": {"this_property": ["r²SCAN single point (20 atoms, 24 k-points): 17 s on 4 vCPUs (Intel Xeon).", "r²SCAN single point (20 atoms, 72 k-points): 7 s on 16 vCPUs (AMD EPYC).", "r²SCAN single point with band energies, 2 runs (20 atoms, 24 k-points): 9 s (bands at 55 k-points) and 18 s (bands at 20 k-points) on 16 vCPUs.", "r²SCAN+SOC single point with band energies (20 atoms, 24 k-points, with a search for the band edges over many further k-points): 13 s on 16 vCPUs (AMD EPYC).", "Together these used 14 vCPU-minutes."]}}